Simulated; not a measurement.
{"material": "amorphous Si₅₆Al₂₉B₁₅ oxynitride with 50% N", "family": "silicate glasses and oxynitrides", "design": {"base": "Si", "second": "B", "second_percent": 15, "third": "Al", "third_percent": 29, "fourth": null, "fourth_percent": 0, "nitrogen": 50}, "nominal_atomic_percent": {"Al": 11.96, "B": 6.19, "N": 29.37, "O": 29.37, "Si": 23.1}, "method": "One cell of this glass, which learned potentials quenched from the melt and DFT then relaxed. One cell's values scatter about the glass's. Springs kept the hot anions from pairing. So fast a quench leaves more disorder than a real glass has, and the composition may really crystallise or unmix. VASP then calculated the cells in r²SCAN+rVV10 at one k-point, without spin. A cell counts as relaxed if no force is over 0.15 eV/Å. A learned potential proposes how the ions follow a strain or a field, and directions in which it slides are pinned. That can leave one cell's modulus a fifth too high. The moduli are Voigt's averages, an upper bound. Neighbours are counted within 1.32 times the cation's usual distance to its three nearest anions, and their means are over the cations. The mean bond length averages each kind of bond's median. The formation energy is from the elements' crystals and molecules, whose runs had their own cutoff and k-meshes, with no correction. The electrons' responses are plain r²SCAN's. The spectrum is of independent electrons on a finer mesh, with the empty bands raised by HSE06's shift. Tauc's line is fitted where α is 30,000 to 200,000 per cm, and no gap is given where it ends well below the cells' lowest transitions. The index is at 633 nm, from ε∞ in a finite field, with that spectrum's dispersion.", "check_against_measurements": {"summary": "Against measurements on dense films and bulk glasses of oxides and oxynitrides, this method's mean error, and its root-mean-square error in a change, were: density 1% low and 5% (45 cases); Young's modulus 18% low and 21% (29 cases); index 1% high and 3% (34 cases); dielectric constant κ 3% low and 37% (76 cases); Tauc gap 13% low and 23% (31 cases, and 1 with no value). Over amorphous materials of all sorts, they were 1% high and 2% for 50 bond lengths, and 1% high and 13% for 53 coordination numbers. No formation energy or thermal conductivity was compared.", "properties": {"density": {"bar": "met", "least_change_taken_as_resolved": "12%"}, "Young's modulus": {"bar": "missed, with an error in a change of 21% (23% among films), against a bar of 11% and 64% for predicting no change", "least_change_taken_as_resolved": "26%"}, "refractive index": {"bar": "missed, with an error in a change of 4.1% among films, against a bar of 3.5% and 19% for predicting no change", "least_change_taken_as_resolved": "7%"}, "dielectric constant κ": {"bar": "missed, with an error in a change of 37% (45% among films), against a bar of 15% and 90% for predicting no change", "least_change_taken_as_resolved": "45%"}, "Tauc gap": {"bar": "missed, with an error in a change of 23%, against a bar of 9% and 39% for predicting no change", "least_change_taken_as_resolved": "26%"}, "mean bond length": {"bar": "missed, with an error in a change of 2.7% among films, against a bar of 2% and 22% for predicting no change", "least_change_taken_as_resolved": "4%"}, "mean coordination number": {"bar": "missed, with an error in a change of 13% (15% among films), against a bar of 10% and 69% for predicting no change", "least_change_taken_as_resolved": "17%"}}}, "atoms_in_the_cell": {"Al": 12, "B": 7, "N": 29, "O": 29, "Si": 22}, "density_g_per_cm3": 2.816, "youngs_modulus_gpa": 164.609, "mean_coordination": 3.902, "mean_bond_length_angstrom": 1.706, "formation_energy_ev_per_atom": -1.952, "static_dielectric_constant": 7.552, "refractive_index": 1.809, "tauc_gap_ev": 5.195, "bulk_modulus_gpa": 111.137, "shear_modulus_gpa": 65.678, "electronic_dielectric_constant": 3.201, "hse06_gap_between_levels_at_gamma_ev": 4.522, "failures": [], "structure_from_the_learned_potential": {"cubic_cell_side_angstrom": 10.378, "positions_angstrom": {"Al": [[4.717, 10.256, 5.292], [5.404, 5.953, 6.832], [7.604, 0.762, 5.745], [9.805, 10.172, 4.486], [2.922, 5.076, 8.888], [5.901, 5.208, 4.252], [0.061, 3.213, 9.261], [0.353, 4.297, 6.981], [4.986, 2.691, 4.358], [2.231, 1.024, 3.666], [7.291, 8.075, 4.384], [7.822, 3.637, 6.272]], "B": [[8.44, 4.921, 9.616], [2.42, 7.676, 9.136], [2.978, 9.114, 2.264], [0.281, 0.765, 10.033], [5.238, 8.402, 2.321], [8.896, 8.808, 2.248], [4.059, 8.23, 7.175]], "N": [[5.959, 3.795, 0.282], [3.59, 8.743, 5.762], [1.561, 4.952, 5.796], [2.328, 6.671, 3.844], [9.247, 6.053, 10.069], [7.221, 1.226, 10.069], [10.304, 2.629, 7.409], [9.834, 7.886, 1.626], [5.36, 7.776, 7.428], [9.799, 6.311, 4.792], [1.007, 7.778, 9.594], [1.036, 1.971, 10.213], [1.624, 0.256, 7.061], [5.608, 3.851, 3.084], [8.769, 3.606, 10.054], [3.976, 5.664, 1.707], [2.82, 0.089, 1.986], [7.687, 7.512, 6.156], [9.684, 0.562, 8.89], [6.488, 9.662, 5.491], [4.662, 4.958, 8.16], [7.663, 2.123, 1.964], [2.836, 8.288, 7.921], [3.212, 6.729, 9.785], [4.178, 1.09, 3.961], [4.044, 8.568, 3.142], [0.94, 4.989, 8.624], [3.804, 2.435, 1.45], [8.507, 3.733, 4.439]], "O": [[1.069, 5.746, 1.509], [8.217, 9.736, 1.524], [6.624, 2.106, 4.868], [6.431, 4.741, 5.959], [8.836, 8.848, 3.668], [1.833, 2.56, 4.408], [7.611, 1.8, 7.262], [4.867, 6.521, 4.976], [7.374, 5.052, 8.711], [9.863, 7.109, 7.594], [4.906, 8.283, 0.978], [4.323, 0.787, 6.747], [8.594, 1.049, 4.158], [5.915, 6.316, 10.232], [0.482, 10.115, 0.555], [6.42, 8.213, 2.869], [9.083, 5.215, 2.281], [2.137, 8.12, 1.648], [3.353, 1.374, 9.129], [2.926, 3.851, 10.061], [8.997, 4.91, 6.801], [4.035, 3.875, 5.185], [7.333, 9.692, 8.079], [5.687, 0.282, 1.794], [1.108, 7.905, 5.828], [9.426, 0.118, 6.222], [1.054, 10.227, 4.094], [7.362, 6.181, 3.894], [2.609, 2.804, 7.0]], "Si": [[3.024, 1.314, 7.53], [3.692, 7.562, 4.45], [1.118, 6.401, 5.031], [6.725, 8.676, 6.94], [7.201, 0.593, 1.281], [7.417, 2.849, 0.375], [2.498, 3.548, 5.512], [8.763, 5.296, 3.859], [2.014, 9.014, 6.594], [4.517, 6.802, 0.43], [4.772, 3.94, 1.602], [7.969, 0.726, 8.637], [5.856, 4.936, 9.356], [9.856, 6.192, 1.285], [9.004, 6.54, 6.359], [0.038, 0.956, 7.337], [0.1, 6.469, 8.952], [7.827, 2.431, 3.621], [2.435, 6.334, 2.149], [0.717, 8.556, 0.678], [4.259, 0.959, 2.208], [2.748, 2.302, 10.371]]}}, "structure_relaxed_by_dft": {"cubic_cell_side_angstrom": 10.363, "positions_angstrom": {"Al": [[4.711, 10.248, 5.295], [5.392, 5.941, 6.821], [7.595, 0.751, 5.742], [9.795, 10.149, 4.485], [2.906, 5.066, 8.891], [5.892, 5.208, 4.241], [0.082, 3.222, 9.262], [0.352, 4.298, 6.974], [4.99, 2.691, 4.361], [2.222, 1.039, 3.653], [7.283, 8.056, 4.378], [7.797, 3.63, 6.262]], "B": [[8.414, 4.91, 9.591], [2.405, 7.67, 9.133], [2.966, 9.114, 2.248], [0.273, 0.765, 10.04], [5.237, 8.398, 2.31], [8.87, 8.779, 2.247], [4.047, 8.218, 7.179]], "N": [[5.955, 3.792, 0.281], [3.582, 8.732, 5.75], [1.569, 4.96, 5.798], [2.322, 6.667, 3.825], [9.214, 6.048, 10.04], [7.2, 1.225, 10.053], [10.315, 2.63, 7.42], [9.796, 7.853, 1.621], [5.345, 7.76, 7.42], [9.789, 6.298, 4.77], [0.99, 7.78, 9.582], [1.036, 1.964, 10.214], [1.63, 0.266, 7.059], [5.626, 3.837, 3.082], [8.763, 3.6, 10.03], [3.986, 5.66, 1.702], [2.817, 0.107, 1.974], [7.673, 7.494, 6.146], [9.669, 0.557, 8.887], [6.475, 9.639, 5.474], [4.632, 4.94, 8.14], [7.661, 2.119, 1.958], [2.821, 8.276, 7.915], [3.18, 6.72, 9.795], [4.172, 1.092, 3.968], [4.034, 8.568, 3.118], [0.939, 4.989, 8.623], [3.808, 2.441, 1.464], [8.512, 3.718, 4.445]], "O": [[1.065, 5.727, 1.51], [8.197, 9.713, 1.527], [6.621, 2.105, 4.876], [6.414, 4.735, 5.947], [8.827, 8.828, 3.673], [1.827, 2.576, 4.392], [7.621, 1.814, 7.248], [4.86, 6.52, 4.96], [7.349, 5.014, 8.672], [9.868, 7.096, 7.561], [4.907, 8.28, 0.962], [4.329, 0.761, 6.763], [8.584, 1.038, 4.152], [5.904, 6.305, 10.186], [0.461, 10.101, 0.587], [6.417, 8.186, 2.864], [9.057, 5.177, 2.263], [2.117, 8.117, 1.642], [3.351, 1.372, 9.134], [2.922, 3.846, 10.064], [8.987, 4.9, 6.785], [4.033, 3.887, 5.163], [7.325, 9.683, 8.05], [5.687, 0.277, 1.814], [1.103, 7.905, 5.804], [9.418, 0.116, 6.219], [1.063, 10.213, 4.09], [7.358, 6.165, 3.891], [2.632, 2.802, 6.984]], "Si": [[3.03, 1.312, 7.532], [3.684, 7.563, 4.428], [1.118, 6.401, 5.017], [6.708, 8.653, 6.927], [7.195, 0.589, 1.277], [7.41, 2.846, 0.372], [2.499, 3.556, 5.505], [8.756, 5.276, 3.845], [2.01, 9.009, 6.582], [4.515, 6.8, 0.416], [4.781, 3.943, 1.607], [7.956, 0.725, 8.629], [5.835, 4.912, 9.326], [9.834, 6.16, 1.276], [8.994, 6.53, 6.336], [0.042, 0.96, 7.339], [0.089, 6.47, 8.937], [7.826, 2.426, 3.616], [2.435, 6.324, 2.131], [0.689, 8.539, 0.684], [4.261, 0.967, 2.214], [2.745, 2.295, 0.019]]}}, "run_times": ["melt and quench on the learned potential PET-MAD-S 1.6 (with VASP's single points, to correct its pressure), 6 runs (97 to 102 atoms): 5,002 to 5,766 s each on 4 vCPUs (AMD EPYC).", "r²SCAN+rVV10 relaxation in VASP, 6 runs (97 to 102 atoms): 168 to 263 s each on 16 vCPUs (AMD EPYC, Intel Xeon).", "r²SCAN response to a field in VASP, 4 runs (99 to 102 atoms): 869 to 1,236 s each on 16 vCPUs (AMD EPYC).", "r²SCAN+rVV10 force constants in VASP, 4 runs (99 to 102 atoms): 405 to 731 s each on 16 vCPUs (AMD EPYC).", "r²SCAN+rVV10 elastic constants in VASP, 6 runs (97 to 102 atoms): 493 to 958 s each on 16 vCPUs (AMD EPYC).", "HSE06 levels in VASP, 4 runs (99 to 102 atoms): 78 to 123 s each on 16 vCPUs (AMD EPYC).", "r²SCAN optical spectrum in VASP, 4 runs (99 to 102 atoms): 383 to 590 s each on 16 vCPUs (AMD EPYC)."]}